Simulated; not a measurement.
{"formula": "Sr2BiInSe5", "space_group": "Cmc2_1", "property": "surface energy and band edges", "of": {"face": "(0 1 0)", "termination": "Se, with Se at 0.95 Å beneath it as cut"}, "method": {"name": "r²SCAN+rVV10 on a slab, with HSE06 for the band edges that are marked so", "program": "dft", "known_error": "In our tests on ten faces, ionisation energies were on average 0.4 eV off in HSE06 and 0.8 in r²SCAN, and up to 1.1 and 1.7 too low (MgO), and seven faces' affinities 0.3 and 0.4 eV off on average, and up to 0.9 and 1.2; the surface energy is untested."}, "notes": ["The band edges are the crystal's own, and leave out the face's states in the gap.", "The cut isn't flat, but goes round some atoms.", "The cut breaks 11.0 Sr–Se (3.15 to 3.31 Å) bonds per nm², for the two new faces together.", "The slab is bare and stoichiometric. A learned potential (PET-OMat) chose its cut and starting positions, from which r²SCAN+rVV10 relaxed it, with its middle held. A reconstruction may have been missed.", "The remaining notes are on the crystal's structure and ground state.", "With spin–orbit coupling a gap in r²SCAN+rVV10 is usually too narrow, so it needn't be nearer the real one than the gap without."], "caution": "The crystal's structure or ground state is in some doubt; see the notes after the results.", "values": {"surface_energy_J_per_m2": 0.54, "ionisation_energy_eV": 5.96, "electron_affinity_eV": 4.5, "ionisation_energy_hse06_eV": 6.12, "electron_affinity_hse06_eV": 4.32, "gap_at_face_eV": 1.13, "filled_surface_states_above_valence_top_eV": 0.32, "tensile_surface_stress_averaged_over_directions_N_per_m": 0.1, "outer_atoms_move_out_from_slab_middle_A": {"Se": -0.1}}, "structure": {"cell": {"a": 4.209, "b": 18.587, "c": 12.927}, "sites": [["Sr", "4a", 0, 0.1114, 0], ["Sr", "4a", 0, 0.1281, 0.3684], ["Bi", "4a", 0, 0.216, 0.6588], ["In", "4a", 0, 0.4441, 0.2399], ["Se", "4a", 0, 0.045, 0.6226], ["Se", "4a", 0, 0.282, 0.0065], ["Se", "4a", 0, 0.3128, 0.3222], ["Se", "4a", 0, 0.3627, 0.6812], ["Se", "4a", 0, 0.494, 0.9143]], "relaxed_in": "r²SCAN+rVV10", "starting_structure": "a calculated one from the Alexandria database", "slab": {"atoms": 54, "thickness_A": 27.9, "surface_cell": {"a": 4.21, "b": 12.93, "gamma": 90.0}}}, "ground_state": {"method": "r²SCAN+rVV10", "program": "dft", "energy_above_hull_meV_per_atom": 0, "magnetic_order": "none"}, "notes_on_the_results": {"notes": ["The values leave out spin–orbit coupling, which takes the crystal's gap from 1.46 to 1.32 eV, and can move both band edges.", "The remaining notes are on the crystal's structure and ground state.", "Spin–orbit coupling narrows the gap in r²SCAN+rVV10 little, if at all. In our tests on such compounds of Pb, Bi or Po, that gap was typically 20 to 30% narrower than HSE06's, which may itself be too wide."]}, "run_times": {"this_property": ["The learned potential PET-OMat, first guess at the structure, which DFT may not use (18 atoms): 10 s on 4 vCPUs (Intel Xeon).", "The learned potential PET-OMat, screening and relaxations of candidate slabs, 4 runs (at most 128 atoms): from 38 s (1 face) to 5.7 min (15 faces) on 16 vCPUs, summing to 9.5 min.", "r²SCAN+rVV10 relaxation in a fixed cell, 7 runs (cell with vacuum): from 20 s (36 atoms, 4 k-points, 6 steps) to 5.0 min (144 atoms, 2 k-points, 9 steps) on 16 vCPUs, summing to 16 min.", "r²SCAN+rVV10 single point, 21 runs: from 15 s (18 atoms, 70 k-points) to 9.1 min (144 atoms, 4 k-points, cell with vacuum) on 16 vCPUs, summing to 49 min.", "r²SCAN+rVV10 single point, 5 runs: from 16 s (36 atoms, 3 k-points, cell with vacuum) to 21 s (18 atoms, 48 k-points) on 4 vCPUs (AMD EPYC), summing to 87 s.", "r²SCAN+rVV10 single point with band energies, 3 runs (cell with vacuum): from 3.0 min (54 atoms, 10 k-points, bands at 21 k-points) to 13 min (144 atoms, 4 k-points, bands at 9 k-points) on 16 vCPUs (Intel Xeon), summing to 26 min.", "r²SCAN+rVV10 single point with band energies, 2 runs (18 atoms, bands at 1 k-point): 11 s (20 k-points) and 19 s (60 k-points) on 4 vCPUs (AMD EPYC).", "HSE06 single point with band energies (18 atoms, 60 k-points, bands at 1 k-point): 33 s on 32 vCPUs (AMD EPYC).", "HSE06 single point, 2 runs (cell with vacuum): 2.0 min (36 atoms, 3 k-points) and 3.8 min (90 atoms, 1 k-point) on 16 vCPUs (Intel Xeon).", "Together these used 29 vCPU-hours.", "These runs were for 7 cuts of its faces together."]}}